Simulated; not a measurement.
{"formula": "La2ZnNiO6", "space_group": "C2/m", "property": "infrared spectrum", "method": {"name": "r²SCAN+U (U = 2.4 eV on Ni), from the harmonic vibrations at Γ and the Born charges", "program": "dft", "known_error": "In our tests of r²SCAN on 200 measured infrared and Raman lines of 41 crystals, half of the frequencies were within 1.6% and nine in ten within 7%, soft ones worst, but no intensity was compared with a measurement."}, "notes": ["By symmetry, the optical modes are 7Ag + 5Bg, seen in Raman spectra alone; and 6Au + 9Bu, seen in infrared spectra alone.", "Only a few kinds of bond are examined in naming a mode's motion, so it may also stretch others.", "The lines are at their harmonic, transverse frequencies. Stability away from Γ wasn't calculated. Intensities are areas, averaged over directions and for a mole of the formula as it's written. A relative one has the largest as 100, and is null where symmetry forbids the line. Brackets give the direction of the field that is absorbed. Only the main shares of the kinetic energy are given.", "The remaining notes are on the crystal's structure and ground state.", "In a compound of low-spin Fe, Co or Ni without moments, the gap in r²SCAN+U can be too wide as well as too narrow."], "caution": "Some of these results are doubtful; see the notes after them.", "structure": {"cell": {"a": 9.423, "b": 5.426, "c": 5.522, "beta": 125.44}, "sites": [["La", "4i", 0.2491, 0, 0.7453], ["Zn", "2a", 0, 0, 0], ["Ni", "2d", 0, 0.5, 0.5], ["O", "4i", 0.2601, 0, 0.1945], ["O", "8j", 0.0357, 0.2581, 0.2974]], "relaxed_in": "r²SCAN+U (U = 2.4 eV on Ni)", "starting_structure": "a calculated one from the Alexandria database"}, "values": {"infrared_active_lines": 15, "strongest_line_cm-1": 586, "its_intensity_km_per_mol": 1176, "total_intensity_km_per_mol": 8087, "highest_polar_longitudinal_frequency_cm-1": 660, "lines": [{"frequency_cm-1": 69, "symmetry": "Bg", "relative_intensity": null, "raman_active": true, "kinetic_energy": "O 100%"}, {"frequency_cm-1": 98, "symmetry": "Bg", "relative_intensity": null, "raman_active": true, "kinetic_energy": "O 75%, La 25%"}, {"frequency_cm-1": 140, "symmetry": "Ag", "relative_intensity": null, "raman_active": true, "kinetic_energy": "La 100%"}, {"frequency_cm-1": 146, "symmetry": "Au (∥ b)", "relative_intensity": 55, "raman_active": false, "kinetic_energy": "La 43%, O 30%"}, {"frequency_cm-1": 146, "symmetry": "Bg", "relative_intensity": null, "raman_active": true, "kinetic_energy": "La 75%, O 25%"}, {"frequency_cm-1": 152, "symmetry": "Ag", "relative_intensity": null, "raman_active": true, "kinetic_energy": "La 97%"}, {"frequency_cm-1": 157, "symmetry": "Bu (⊥ b)", "relative_intensity": 41, "raman_active": false, "kinetic_energy": "La 44%, O 22%, Zn 20%"}, {"frequency_cm-1": 171, "symmetry": "Bu (⊥ b)", "relative_intensity": 35, "raman_active": false, "kinetic_energy": "La 43%, Zn 28%, O 16%"}, {"frequency_cm-1": 225, "symmetry": "Au (∥ b)", "relative_intensity": 46, "raman_active": false, "kinetic_energy": "Zn 67%, O 28%"}, {"frequency_cm-1": 236, "symmetry": "Bu (⊥ b)", "relative_intensity": 64, "raman_active": false, "kinetic_energy": "Zn 63%, O 27%"}, {"frequency_cm-1": 243, "symmetry": "Ag", "relative_intensity": null, "raman_active": true, "kinetic_energy": "O 96%"}, {"frequency_cm-1": 246, "symmetry": "Bu (⊥ b)", "relative_intensity": 74, "raman_active": false, "kinetic_energy": "Zn 59%, O 26%"}, {"frequency_cm-1": 270, "symmetry": "Au (∥ b)", "relative_intensity": 8, "raman_active": false, "kinetic_energy": "O 93%"}, {"frequency_cm-1": 301, "symmetry": "Au (∥ b)", "relative_intensity": 0, "raman_active": false, "kinetic_energy": "O 99%"}, {"frequency_cm-1": 368, "symmetry": "Bu (⊥ b)", "relative_intensity": 0, "raman_active": false, "kinetic_energy": "O 94%"}, {"frequency_cm-1": 379, "symmetry": "Bg", "relative_intensity": null, "raman_active": true, "kinetic_energy": "O 99%"}, {"frequency_cm-1": 395, "symmetry": "Ag", "relative_intensity": null, "raman_active": true, "kinetic_energy": "O 100%"}, {"frequency_cm-1": 405, "symmetry": "Au (∥ b)", "relative_intensity": 14, "raman_active": false, "kinetic_energy": "O 55%, Ni 43%"}, {"frequency_cm-1": 421, "symmetry": "Bu (⊥ b)", "relative_intensity": 27, "raman_active": false, "kinetic_energy": "O 54%, Ni 44%"}, {"frequency_cm-1": 425, "symmetry": "Ag", "relative_intensity": null, "raman_active": true, "kinetic_energy": "O 100%"}, {"frequency_cm-1": 442, "symmetry": "Bu (⊥ b)", "relative_intensity": 56, "raman_active": false, "kinetic_energy": "O 58%, Ni 40%"}, {"frequency_cm-1": 519, "symmetry": "Bg", "relative_intensity": null, "raman_active": true, "kinetic_energy": "O 100%", "motion": "stretches Ni–O"}, {"frequency_cm-1": 521, "symmetry": "Ag", "relative_intensity": null, "raman_active": true, "kinetic_energy": "O 100%", "motion": "stretches Ni–O"}, {"frequency_cm-1": 585, "symmetry": "Bu (⊥ b)", "relative_intensity": 90, "raman_active": false, "kinetic_energy": "O 80%, Ni 20%", "motion": "stretches Ni–O"}, {"frequency_cm-1": 586, "symmetry": "Au (∥ b)", "relative_intensity": 100, "raman_active": false, "kinetic_energy": "O 76%, Ni 24%", "motion": "stretches Ni–O"}, {"frequency_cm-1": 603, "symmetry": "Bu (⊥ b)", "relative_intensity": 77, "raman_active": false, "kinetic_energy": "O 83%, Ni 17%", "motion": "stretches Ni–O"}, {"frequency_cm-1": 660, "symmetry": "Ag", "relative_intensity": null, "raman_active": true, "kinetic_energy": "O 100%", "motion": "stretches Ni–O"}]}, "ground_state": {"method": "r²SCAN+U", "program": "dft", "energy_above_hull_meV_per_atom": 2, "magnetic_order": "none"}, "notes_on_the_results": {"notes": ["The second strongest line, at 585 cm⁻¹, is 90% as strong as the strongest, so a small error could make them change places.", "The Born charges, as means over directions and each element's atoms, are 4.34 for La, 3.04 for Zn, 2.41 for Ni and −2.35 for O. A line's dipole needn't follow from the mean Born charges, since their principal values run from −3.29 to −1.77 for O."]}, "run_times": {"this_property": ["r²SCAN+U DFPT Γ-point phonons, permittivity and Born charges with their ground state (10 atoms, 5×5×5 k-mesh, further k-points of its own for the field's response): 1.8 min on 16 vCPUs (Intel Xeon)."]}}